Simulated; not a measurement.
{"title": "Dissociative adsorption, on bare monoclinic WO₃(001): TiCl₄ dissociates at its bond to Cl", "sort": "dissociative adsorption", "process": "Steps of this sort occur in chemical vapour and atomic layer deposition. These molecules and this surface are one of many combinations that were calculated for comparison, and need not be a working process.", "equation": "TiCl₄ → TiCl₃* + Cl*", "notation": "A star marks what is bound to the surface.", "surface": "bare monoclinic WO₃(001)", "molecules": ["TiCl₄, titanium tetrachloride"], "series": [{"series": "on several surfaces: TiCl₄ dissociates at its bond to Cl", "what_changes": "the surface", "here": "bare monoclinic WO₃(001)"}, {"series": "on bare monoclinic WO₃(001): MCl₄ dissociates at its bond to Cl", "what_changes": "the central atom M", "here": "Ti"}, {"series": "on bare monoclinic WO₃(001): TiL₄ dissociates at its bond to L", "what_changes": "the ligand L", "here": "Cl"}], "method": {"slab": "The slab was cut from the bulk crystal, with 4 layers of octahedra, of which the lowest 2 are held. Half of the outer W keep their upright O. Its back is bare and relaxed. The cell has r²SCAN+rVV10's own lattice constants. The crystal's relaxed lattice is up to 2.5% from the measured one (Acta Cryst. B 25, 1420), and the slab's W planes lie 3 to 4% further apart than in that relaxed crystal. For this record DFT relaxed all but the 64 held atoms of the slab's 128 (W₃₂O₉₆), in a periodic cell of 10.42 by 10.42 Å at 90° (1.08 nm²) that is 32.5 Å high.", "dft": "Plane-wave PAW DFT in our DFT code, with a cutoff of 540 eV (around which the plane waves fade out), a 2×2 mesh of k-points shifted from Γ by 0.5 and 0.5 of a step, Gaussian smearing of 0.01 eV and a dipole correction. Each gas is one molecule in a box, at the same cutoff. Structures were converged on r²SCAN+rVV10's own forces, to 0.03 eV/Å unless a doubt says otherwise, by our optimiser, in which a learned potential only chooses the next point. Each energy is then a single point with a search for lower electronic states, magnetic ones included. The values in HSE06-D3(BJ), rev-vdW-DF2, RPBE and ωB97M-V are such single points on r²SCAN+rVV10's structures, and not those methods' own minima or saddles. RPBE has no dispersion term, so can put a state that dispersion binds, as it does a large adsorbed molecule, far too high.", "search": "Paths were searched with the potential PET-MAD (PET-MAD-S 1.6, learned from r²SCAN without spin), with D3(BJ) added. From 10 choices of reacting atoms it relaxed 216 poses with the bonds half made, tried to climb from 32 of them to saddles, and drove the bonds from 20 other starts, and found 15 paths, repeats included. The choices were of these sorts: with the molecule's Ti brought to an O atom bonded to one W, and its Cl to a W atom bonded to five O; with the molecule's Ti brought to an O atom bonded to two W, and its Cl to a W atom bonded to five O, across the bond between those; with the molecule's Ti brought to an O atom bonded to two W, and its Cl to a W atom bonded to five O. A second learned potential made 168 further searches for saddles and relaxed 200 poses of the adsorbed gas. 5 of the lowest paths were then tried in DFT. The record gives one that runs downhill from the gas if there is one, and otherwise the lowest, preferring those without side reactions. Each saddle has a negative curvature in DFT, and was followed down on both sides. A lower path, or another reaction altogether, may exist. Any barrier between the gas and the path's start wasn't searched for in DFT.", "zero_point_terms": "They are harmonic, from the vibrations of 13 atoms at and around the reacting bonds, with all the others held. Each is for r²SCAN+rVV10's own states, and needn't suit a method whose value is between others.", "warnings": "The optimiser's points go through the program's interface for dynamics, which can warn of a trajectory's energy whenever the search jumps to an unrelated structure. A real change of electronic state at a given structure shows against its single point, and is then listed as a doubt."}, "known_errors": ["This sort of step missed our check against measurements. Against 2 measured activation energies of water's and methanol's sticking on Si(001), with zero-point terms added, r²SCAN+rVV10 was off by 0.45 eV on average (123% of their mean size), and too low in each. On the same structures the error was 0.27 eV (74%) in HSE06-D3(BJ), 0.33 eV (92%) in rev-vdW-DF2, 0.15 eV (40%) in RPBE. An apparent activation energy of sticking is only a rough measure of the saddle's energy from the gas. No precursor was checked.", "In 97 random steps of this kind, searched with one potential, a second search with twice the tries found a path more than 0.1 eV lower, or one with no barrier, in 16, where barriers averaged 0.9 eV. Three slower ones hadn't ended, and neither search can find a mechanism that wasn't among its routes.", "On our structures, mostly of non-metals, VASP's single points repeated 133 of r²SCAN+rVV10's barriers to 0.008 eV on average (1% of their mean size), and 159 reaction energies to 0.012 eV (1%). A finer k-mesh moved such values by under 0.01 eV on average (under 1%), and by 0.17 eV at most.", "Energies are electronic ones, extrapolated to no smearing, with no zero-point, thermal or entropy terms and no spin–orbit coupling. They hold for this slab and coverage, and the slab's size wasn't varied for this case."], "doubts": ["Some of these results are doubtful; see the notes after them."], "reacting_bonds": {"site_and_mechanism": "with the molecule's Ti brought to an O atom bonded to one W, and its Cl to a W atom bonded to five O", "bonds_to_form": ["Ti129–O127", "Cl130–W110"], "bonds_to_break": ["Ti129–Cl130"]}, "outcome": "One saddle was found on the path.", "values": [{"quantity": "barrier", "definition": "The energy of the saddle less that of the path's start.", "eV": {"r²SCAN+rVV10": 0.45, "HSE06-D3(BJ)": 0.54, "rev-vdW-DF2": 0.41, "RPBE": 0.38, "ωB97M-V": 0.47}, "agreement": "The slab's 4 methods with dispersion span 0.13 eV, or 29% of r²SCAN+rVV10's value.", "zero_point_term_to_add_eV": {"r²SCAN+rVV10": -0.01}}, {"quantity": "saddle's energy from the gas", "definition": "The energy of the saddle less that of the reactants apart. It's negative where the saddle lies below the gas's level.", "eV": {"r²SCAN+rVV10": -0.68, "HSE06-D3(BJ)": -0.54, "rev-vdW-DF2": -0.42, "RPBE": 0.97, "ωB97M-V": -0.57}, "agreement": "The slab's 4 methods with dispersion agree on the sign, and span 0.26 eV, or 38% of r²SCAN+rVV10's value. RPBE, without dispersion, has the opposite sign to r²SCAN+rVV10.", "zero_point_term_to_add_eV": {"r²SCAN+rVV10": 0.02}}, {"quantity": "reverse barrier", "definition": "The energy of the saddle less that of the path's end.", "eV": {"r²SCAN+rVV10": 0.13, "HSE06-D3(BJ)": 0.15, "rev-vdW-DF2": 0.11, "RPBE": -0.05, "ωB97M-V": 0.15}, "agreement": "The slab's 4 methods with dispersion span 0.04 eV, or 31% of r²SCAN+rVV10's value. RPBE, without dispersion, has the opposite sign to r²SCAN+rVV10.", "zero_point_term_to_add_eV": {"r²SCAN+rVV10": -0.01}}, {"quantity": "largest rise", "definition": "Each method's own largest rise from one state to a later one, between the reactants and the products, among the states that it calculated. In r²SCAN+rVV10 it's from the path's start to the saddle.", "eV": {"r²SCAN+rVV10": 0.45, "HSE06-D3(BJ)": 0.54, "rev-vdW-DF2": 0.41, "RPBE": 1.02, "ωB97M-V": 0.47}, "agreement": "The slab's 4 methods with dispersion span 0.13 eV, or 29% of r²SCAN+rVV10's value.", "zero_point_term_to_add_eV": {"r²SCAN+rVV10": -0.01}}, {"quantity": "adsorption energy", "definition": "The energy of the path's start less that of the reactants apart. It's negative where the gas binds, before it reacts. Only places near the reacting sites were searched.", "eV": {"r²SCAN+rVV10": -1.13, "HSE06-D3(BJ)": -1.08, "rev-vdW-DF2": -0.83, "RPBE": 0.59, "ωB97M-V": -1.05}, "agreement": "The slab's 4 methods with dispersion agree on the sign, and span 0.30 eV, or 27% of r²SCAN+rVV10's value. RPBE, without dispersion, has the opposite sign to r²SCAN+rVV10.", "zero_point_term_to_add_eV": {"r²SCAN+rVV10": 0.03}}, {"quantity": "reaction energy", "definition": "The energy of the path's end less that of the reactants apart. It's negative where the step releases energy. The product is the minimum in which this path ends, and may not be the lowest.", "eV": {"r²SCAN+rVV10": -0.82, "HSE06-D3(BJ)": -0.68, "rev-vdW-DF2": -0.53, "RPBE": 1.02, "ωB97M-V": -0.72}, "agreement": "The slab's 4 methods with dispersion agree on the sign, and span 0.29 eV, or 35% of r²SCAN+rVV10's value. RPBE, without dispersion, has the opposite sign to r²SCAN+rVV10.", "zero_point_term_to_add_eV": {"r²SCAN+rVV10": 0.03}}, {"quantity": "reaction energy to the lowest product found", "definition": "The same equation's energy, to the lowest product of a separate search over sites and conformers, which a learned potential proposed and DFT relaxed. No path to that product was calculated. This case's series take this value. Its route or site, before it relaxed: with the molecule's Ti brought to an O atom bonded to one W, and its Cl to a W atom bonded to five O. In it W110 is bonded to O94, O119, O114, O103, O111 and Cl131; O127 is bonded to W115 and Ti129; Ti129 is bonded to O127, O122, Cl132, Cl133 and Cl130; Cl131 is bonded to W110. It's the lower of the two in r²SCAN+rVV10, but in HSE06-D3(BJ) and RPBE the product of the plain reaction energy lies lower.", "eV": {"r²SCAN+rVV10": -0.93, "HSE06-D3(BJ)": -0.56, "rev-vdW-DF2": -0.51, "RPBE": 1.47, "ωB97M-V": -0.91}, "agreement": "The slab's 4 methods with dispersion agree on the sign, and span 0.42 eV, or 45% of r²SCAN+rVV10's value. RPBE, without dispersion, has the opposite sign to r²SCAN+rVV10."}], "rate_constants": {"about": "log₁₀ of rates in s⁻¹ over one saddle at one site, by harmonic transition-state theory. Each takes its method's energies, and r²SCAN+rVV10's quantum vibrations of the atoms that the zero-point terms cover, with those under 50 cm⁻¹ raised to that. The spread is that of the methods with dispersion. It isn't the whole error, since tunnelling, other paths, anharmonic motion and the other atoms' entropy are left out. None is given where a barrier is too low for the theory, or from a molecule that the method binds by under 3kT. They haven't been checked against measurements, and aren't rates of growth or etching.", "tables": [{"of": "From the gas over the saddle. It's for a free site and an ideal gas at 1 Torr, and holds while adsorbed molecules mostly desorb again. None is given where they would mostly fill the site.", "rates": [{"celsius": 200, "log10_per_second": {"r²SCAN+rVV10": null, "HSE06-D3(BJ)": null, "rev-vdW-DF2": 4.0, "RPBE": -10.9, "ωB97M-V": null}}, {"celsius": 300, "log10_per_second": {"r²SCAN+rVV10": null, "HSE06-D3(BJ)": 4.4, "rev-vdW-DF2": 3.3, "RPBE": -8.9, "ωB97M-V": null}}, {"celsius": 400, "log10_per_second": {"r²SCAN+rVV10": null, "HSE06-D3(BJ)": 3.8, "rev-vdW-DF2": 2.9, "RPBE": -7.5, "ωB97M-V": 4.0}}]}, {"of": "From the path's start over the saddle. The molecule can desorb instead, so this doesn't rank gases by how readily they react.", "rates": [{"celsius": 100, "log10_per_second": {"r²SCAN+rVV10": 6.5, "HSE06-D3(BJ)": 5.3, "rev-vdW-DF2": 7.0, "RPBE": null, "ωB97M-V": 6.2}, "spread_in_decades": 1.7}, {"celsius": 200, "log10_per_second": {"r²SCAN+rVV10": 7.8, "HSE06-D3(BJ)": 6.8, "rev-vdW-DF2": 8.2, "RPBE": null, "ωB97M-V": 7.5}, "spread_in_decades": 1.4}, {"celsius": 300, "log10_per_second": {"r²SCAN+rVV10": 8.6, "HSE06-D3(BJ)": 7.8, "rev-vdW-DF2": 9.0, "RPBE": null, "ωB97M-V": 8.4}, "spread_in_decades": 1.2}, {"celsius": 400, "log10_per_second": {"r²SCAN+rVV10": 9.2, "HSE06-D3(BJ)": 8.5, "rev-vdW-DF2": 9.5, "RPBE": null, "ωB97M-V": 9.0}, "spread_in_decades": 1.0}]}, {"of": "Backwards from the path's end over the saddle.", "rates": [{"celsius": 100, "log10_per_second": {"r²SCAN+rVV10": 10.5, "HSE06-D3(BJ)": 10.4, "rev-vdW-DF2": 10.9, "RPBE": null, "ωB97M-V": 10.3}, "spread_in_decades": 0.6}, {"celsius": 200, "log10_per_second": {"r²SCAN+rVV10": 10.9, "HSE06-D3(BJ)": 10.8, "rev-vdW-DF2": 11.2, "RPBE": null, "ωB97M-V": 10.7}, "spread_in_decades": 0.5}, {"celsius": 300, "log10_per_second": {"r²SCAN+rVV10": 11.1, "HSE06-D3(BJ)": 11.0, "rev-vdW-DF2": 11.4, "RPBE": null, "ωB97M-V": 11.0}, "spread_in_decades": 0.4}, {"celsius": 400, "log10_per_second": {"r²SCAN+rVV10": 11.3, "HSE06-D3(BJ)": 11.2, "rev-vdW-DF2": 11.5, "RPBE": null, "ωB97M-V": 11.2}, "spread_in_decades": 0.3}]}]}, "notes": ["HSE06-D3(BJ)'s values are less sure, since the program warned of the surface before the step, the path's start, the saddle and the path's end (dispersion reference change)."], "states": {"about": "All of these are r²SCAN+rVV10's, unless a key names another method. An atom's number is its place in the cell, and a bonded neighbour is any atom within about 1.3 times the sum of the covalent radii, which at a saddle can be a mere contact. Energies count from the surface before the step, with any arriving gas far away. An imaginary wavenumber is from DFT's curvature along a direction that the optimiser's model gave, so its size is a lower limit. A slab's gap and edges are those of the whole thin slab at its k-points, surface states and underside included, so they aren't the material's own. Those points omit Γ, so they can overstate even the slab's gap, and serve only to compare states. Where a molecule has no bound empty level, its LUMO is a state of its box. The dipole is the whole cell's, and is positive where its positive end is on top.", "in_order": [{"state": "the surface before the step", "is": "a minimum", "bonded_neighbours_Å": {"W110": "O94 1.73, O111 1.85, O119 1.86, O103 1.90, O114 1.92", "O127": "W115 1.69"}, "bader_charges_e": {"W110": 3.13, "O127": -0.79}, "gap_eV": {"r²SCAN+rVV10": 2.05, "HSE06-D3(BJ)": 2.95}, "band_edges_from_the_vacuum_eV": {"r²SCAN+rVV10": {"highest_filled": -8.37, "lowest_empty": -6.32}, "HSE06-D3(BJ)": {"highest_filled": -9.12, "lowest_empty": -6.17}}, "dipole_e_Å": -0.01}, {"state": "the arriving gas", "is": "a molecule of TiCl₄", "lengths_Å": {"Ti129–Cl130": 2.17}, "bonded_neighbours_Å": {"Ti129": "Cl133 2.17, Cl130 2.17, Cl131 2.17, Cl132 2.17", "Cl130": "Ti129 2.17"}, "bader_charges_e": {"Ti129": 2.03, "Cl130": -0.51}, "homo_lumo_gap_eV": {"r²SCAN+rVV10": 4.07, "HSE06-D3(BJ)": 5.11}}, {"state": "the path's start", "is": "a minimum", "energy_eV": -1.13, "lengths_Å": {"Ti129–O127": 2.03, "Cl130–W110": 2.92, "Ti129–Cl130": 2.31}, "bonded_neighbours_Å": {"W110": "O94 1.74, O111 1.84, O103 1.88, O119 1.90, O114 1.94, Cl130 2.92", "O127": "W115 1.75, Ti129 2.03", "Ti129": "O127 2.03, Cl132 2.17, Cl133 2.19, Cl131 2.31, Cl130 2.31", "Cl130": "Ti129 2.31, W110 2.92"}, "bader_charges_e": {"W110": 3.13, "O127": -1.0, "Ti129": 2.11, "Cl130": -0.57, "sum over the atoms from the gas": 0.04}, "gap_eV": {"r²SCAN+rVV10": 1.88, "HSE06-D3(BJ)": 2.61}, "dipole_e_Å": -0.16, "other_bonds_since_the_reactants": "W107–Cl131 formed"}, {"state": "the saddle", "is": "a saddle", "energy_eV": -0.68, "lengths_Å": {"Ti129–O127": 1.83, "Cl130–W110": 2.49, "Ti129–Cl130": 3.1}, "angles_deg": {"Cl130–Ti129–O127": 69, "Ti129–Cl130–W110": 127}, "imaginary_wavenumber_per_cm": 51, "bonded_neighbours_Å": {"W110": "O94 1.77, O114 1.85, O103 1.86, O119 1.95, O111 1.98, Cl130 2.49", "O127": "W115 1.82, Ti129 1.83", "Ti129": "O127 1.83, Cl132 2.17, Cl133 2.18, Cl131 2.20", "Cl130": "W110 2.49"}, "bader_charges_e": {"W110": 3.13, "O127": -1.05, "Ti129": 2.11, "Cl130": -0.61, "sum over the atoms from the gas": 0.02}, "gap_eV": {"r²SCAN+rVV10": 1.49, "HSE06-D3(BJ)": 2.24}, "dipole_e_Å": -0.09}, {"state": "the path's end", "is": "a minimum", "energy_eV": -0.82, "lengths_Å": {"Ti129–O127": 1.78, "Cl130–W110": 2.41, "Ti129–Cl130": 4.02}, "bonded_neighbours_Å": {"W110": "O94 1.78, O114 1.82, O103 1.88, O119 1.94, O111 2.03, Cl130 2.41", "O127": "Ti129 1.78, W115 1.87", "Ti129": "O127 1.78, Cl133 2.16, Cl132 2.18, Cl131 2.22", "Cl130": "W110 2.41"}, "bader_charges_e": {"W110": 3.12, "O127": -1.05, "Ti129": 2.11, "Cl130": -0.56, "sum over the atoms from the gas": 0.02}, "gap_eV": {"r²SCAN+rVV10": 1.33, "HSE06-D3(BJ)": 2.06}, "dipole_e_Å": -0.02}]}, "structures": {"about": "Positions in Å of the reacting groups and the atoms that hold them, with the vacuum along +z. The slab is periodic in its plane, so two bonded atoms may be printed a cell apart. The minima and saddles are r²SCAN+rVV10's.", "the path's start": "O94 9.38 0.57 17.75; O103 8.28 2.36 19.59; W107 9.43 6.08 19.45; W110 9.48 0.93 19.45; O111 10.93 2.06 19.45; O114 8.03 -0.17 20.09; W115 12.12 3.53 19.97; O119 10.60 -0.50 20.02; O127 11.59 3.50 21.64; Ti129 10.24 3.58 23.15; Cl130 9.63 1.52 22.30; Cl131 9.85 5.70 22.33; Cl132 11.88 3.48 24.58; Cl133 8.56 3.66 24.56", "the saddle": "O94 9.41 0.66 17.78; O103 8.26 2.42 19.52; W107 9.44 6.09 19.43; W110 9.36 0.93 19.53; O111 10.97 2.07 19.46; O114 7.96 -0.21 19.96; W115 12.12 3.42 19.89; O119 10.61 -0.51 19.96; O127 11.76 3.41 21.68; Ti129 10.92 3.91 23.23; Cl130 9.56 1.44 21.96; Cl131 9.39 5.39 22.67; Cl132 12.51 5.16 24.04; Cl133 10.41 2.65 24.93", "the path's end": "O94 9.41 0.69 17.77; O103 8.26 2.42 19.54; W107 9.46 6.11 19.42; W110 9.32 0.87 19.54; O111 10.97 2.04 19.48; O114 7.89 -0.22 19.89; W115 12.08 3.40 19.83; O119 10.58 -0.56 19.86; O127 11.72 3.54 21.66; Ti129 11.44 4.63 23.04; Cl130 9.57 1.25 21.90; Cl131 9.81 6.00 22.40; Cl132 13.28 5.75 23.33; Cl133 10.89 3.52 24.82"}, "notes_on_the_results": {"doubts": ["The program warned of the lowest product in HSE06-D3(BJ) (dispersion reference change)."]}, "run_times": ["search for the step's paths with the learned potential PET-MAD and D3(BJ) (133 atoms): 7,028 s on 16 vCPUs (AMD EPYC).", "first guesses at the step's saddles with the learned potential PET-MAD and D3(BJ) (133 atoms): 778 s on 16 vCPUs (AMD EPYC).", "searches for saddles and their ends with a learned potential, and not DFT, 3 runs (133 atoms): 40 to 238 s each on one shared H100.", "turning groups about their bonds, with no energies: 2 s on 4 vCPUs (AMD EPYC).", "relaxations with a learned potential, and not DFT, 2 runs (133 atoms): 30 to 63 s each on one shared H100.", "checks of the proposed structures with the learned potential PET-MAD and D3(BJ), 2 runs (133 atoms): 32 to 1,502 s each on 8 vCPUs (AMD EPYC, Intel Xeon).", "r²SCAN+rVV10 relaxation in our DFT code, with the learned potential PET-MAD choosing the steps, 10 runs (128 to 133 atoms): 126 to 492 s each on 16 vCPUs (AMD EPYC, Intel Xeon).", "r²SCAN+rVV10 single point in our DFT code, with a search for lower electronic states, 13 runs (128 to 133 atoms): 268 to 623 s each on 16 vCPUs (AMD EPYC, AMD EPYC 9755, Intel Xeon, Intel Xeon 6975P-C, Intel Xeon Platinum 8375C).", "r²SCAN+rVV10 relaxation of a molecule in our DFT code, with the learned potential PET-MAD choosing the steps (5 atoms): 19 s on 8 vCPUs (AMD EPYC).", "r²SCAN+rVV10 single point of a molecule in our DFT code, with a search for lower electronic states (5 atoms): 27 s on 8 vCPUs (AMD EPYC).", "r²SCAN+rVV10 search for saddles and their ends in our DFT code, with the learned potential PET-MAD choosing the steps (133 atoms): 8,928 s on 16 vCPUs (Intel Xeon).", "search for the lowest product with the learned potential PET-MAD and D3(BJ) (133 atoms): 596 s on 16 vCPUs (AMD EPYC).", "rev-vdW-DF2 single point in our DFT code, with a search for lower electronic states, 2 runs (128 to 133 atoms): 153 to 390 s each on 16 vCPUs (AMD EPYC, Intel Xeon).", "RPBE single point in our DFT code, with a search for lower electronic states, 2 runs (128 to 133 atoms): 202 to 207 s each on 16 vCPUs (AMD EPYC 9755, Intel Xeon).", "HSE06-D3(BJ) single point in our DFT code, with a search for lower electronic states (133 atoms): 37 s on one H100.", "ωB97M-V single point in our DFT code, with a search for lower electronic states (133 atoms): 106 s on one H100.", "rev-vdW-DF2 single point of a molecule in our DFT code, with a search for lower electronic states (5 atoms): 17 s on 8 vCPUs (AMD EPYC).", "RPBE single point of a molecule in our DFT code, with a search for lower electronic states (5 atoms): 7 s on 8 vCPUs (AMD EPYC).", "HSE06-D3(BJ) single point of a molecule in our DFT code, with a search for lower electronic states (5 atoms): 30 s on 8 vCPUs (AMD EPYC).", "ωB97M-V single point of a molecule in our DFT code, with a search for lower electronic states (5 atoms): 73 s on 8 vCPUs (AMD EPYC).", "HSE06-D3(BJ) single point in our DFT code, with a search for lower electronic states (128 atoms): 3,802 s on 16 vCPUs (Intel Xeon).", "a run of our DFT code that needed more memory (128 atoms): 2,412 s on 16 vCPUs (Intel Xeon).", "ωB97M-V single point in our DFT code, with a search for lower electronic states (128 atoms): 2,687 s on 32 vCPUs (Intel Xeon).", "rev-vdW-DF2 single points on 3 structures in our DFT code, with a search for lower electronic states (133 atoms): 799 s on 16 vCPUs (Intel Xeon).", "RPBE single points on 3 structures in our DFT code, with a search for lower electronic states (133 atoms): 671 s on 16 vCPUs (Intel Xeon).", "HSE06-D3(BJ) single points on 3 structures in our DFT code, with a search for lower electronic states (133 atoms): 131 s on one H100.", "ωB97M-V single points on 3 structures in our DFT code, with a search for lower electronic states (133 atoms): 347 s on one H100.", "r²SCAN+rVV10 force constants by finite differences in our DFT code, 4 runs (128 to 133 atoms): 1,901 to 6,037 s each on 16 vCPUs (AMD EPYC, Intel Xeon).", "r²SCAN+rVV10 force constants by finite differences in our DFT code (5 atoms): 121 s on 8 vCPUs (AMD EPYC)."]}